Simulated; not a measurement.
{"formula": "Pd6Cu5Se", "space_group": "Immm", "property": "electric field gradients and quadrupole couplings", "method": {"name": "r²SCAN", "program": "dft", "known_error": "In our tests on 74 crystals, 83 quadrupole couplings of various elements lay typically 10% from the measured ones, and within 25% four times in five, though small ones can be far off."}, "notes": ["The gradients are for atoms at rest. Vzz is the tensor's principal value of largest size. A coupling is the size of eQVzz/h, for the isotope's tabulated quadrupole moment Q (Stone, IAEA, INDC(NDS)-0833, 2021). A site's number counts its element's sites in the structure's order."], "caution": "Some of these results are doubtful; see the notes after them.", "structure": {"cell": {"a": 4.114, "b": 6.481, "c": 12.349}, "sites": [["Pd", "4g", 0, 0.253, 0], ["Pd", "8l", 0, 0.2432, 0.336], ["Cu", "2b", 0, 0.5, 0.5], ["Cu", "4i", 0, 0, 0.1655], ["Cu", "4j", 0.5, 0, 0.3163], ["Se", "2c", 0.5, 0.5, 0]], "relaxed_in": "r²SCAN", "starting_structure": "a calculated one from the Alexandria database"}, "values": {"sites": {"Pd1": {"Vzz_1e21_V_per_m2": null}, "Pd2": {"Vzz_1e21_V_per_m2": null}, "Cu1": {"Vzz_1e21_V_per_m2": 2.27, "asymmetry": 0.36, "Vzz_axis": "along b", "isotope": "63Cu", "quadrupole_coupling_size_MHz": 12.1, "highest_NQR_line_MHz": 6.17}, "Cu2": {"Vzz_1e21_V_per_m2": 0.23, "asymmetry": 0.59, "Vzz_axis": "along a", "isotope": "63Cu", "quadrupole_coupling_size_MHz": 1.25, "highest_NQR_line_MHz": 0.66}, "Cu3": {"Vzz_1e21_V_per_m2": 1.82, "asymmetry": 0.34, "Vzz_axis": "along c", "isotope": "63Cu", "quadrupole_coupling_size_MHz": 9.7, "highest_NQR_line_MHz": 4.95}, "Se": {"Vzz_1e21_V_per_m2": -1.83, "asymmetry": 0.14}}}, "ground_state": {"method": "r²SCAN", "program": "dft", "energy_above_hull_meV_per_atom": 41, "magnetic_order": "none"}, "notes_on_the_results": {"notes": ["In 10²¹ V/m², Vzz comes out as −3.75 (asymmetry 0.15) at Pd1 and +4.13 (asymmetry 0.30) at Pd2. That isn't given as a value, since it's what is left of large parts that cancel, on which our codes have disagreed.", "At Cu2, a coarser mesh of k-points changes the gradient by 18%.", "By Löwdin's projections, Cu1's d orbitals hold 9.78 electrons, and dxy + dx²−y² − (dxz + dyz)/2 − dz² is +0.02, with z along the axis of Vzz; Cu2's d orbitals hold 9.80 electrons, and dxy + dx²−y² − (dxz + dyz)/2 − dz² is 0.00, with z along the axis of Vzz; Cu3's d orbitals hold 9.79 electrons, and dxy + dx²−y² − (dxz + dyz)/2 − dz² is 0.00, with z along the axis of Vzz. These counts move charge from anions to cations, so they compare only between sites with like neighbours, and to about 0.03 electron. A positive imbalance makes Vzz more positive, but uneven p orbitals, which aren't counted, often outweigh it.", "At Se, a coarser mesh of k-points may change the gradient by up to a quarter, or by 0.04 × 10²¹ V/m² where it is small."]}, "run_times": {"this_property": ["r²SCAN single point with electric field gradients (12 atoms, 1,152 k-points): 32 s on 16 vCPUs (Intel Xeon).", "r²SCAN single point with electric field gradients (12 atoms, 540 k-points): 1.8 min on 4 vCPUs (Intel Xeon).", "r²SCAN single point (12 atoms, 540 k-points): 2.5 min on 4 vCPUs (Intel Xeon).", "Together these used 26 vCPU-minutes."]}}